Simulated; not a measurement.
{"formula": "SrPbZn2O2S2", "space_group": "P3m1", "property": "effective masses", "method": {"name": "r²SCAN without spin–orbit coupling or phonons, as the bare bands' conductivity masses, averaged over each edge's carriers at 300 K", "program": "The DFT code and BoltzTraP2 26.3.1", "known_error": "Without spin–orbit coupling, masses in compounds of Tl, Pb, Bi, Po or At can be far off, and in our tests on two lead chalcogenides were about four times the measured ones or more."}, "notes": ["A carrier's mass is the harmonic mean over directions.", "The distance to the next band is the least at one k-point, among the states within 0.1 eV of the edge.", "Spin–orbit coupling on its heavy atoms can change the masses markedly.", "Coordinates of k are in the reciprocal axes of the conventional cell.", "The remaining notes are on the crystal's structure and ground state.", "The gap in r²SCAN is typically 20 to 30% too narrow, by our tests.", "With spin–orbit coupling a gap in r²SCAN is usually too narrow, so it needn't be nearer the real one than the gap without."], "structure": {"cell": {"a": 3.868, "c": 11.895}, "sites": [["Sr", "1a", 0, 0, 0], ["Pb", "1b", "1/3", "2/3", 0.4948], ["Zn", "1c", "2/3", "1/3", 0.2257], ["Zn", "1c", "2/3", "1/3", 0.7344], ["O", "1c", "2/3", "1/3", 0.0659], ["O", "1c", "2/3", "1/3", 0.5731], ["S", "1a", 0, 0, 0.2961], ["S", "1b", "1/3", "2/3", 0.8049]], "relaxed_in": "r²SCAN", "starting_structure": "a calculated one from the Open Quantum Materials Database"}, "values": {"electron_mass_mₑ": 0.33, "electron_masses_by_direction_mₑ": {"in the ab plane": 0.26, "along c": 0.64}, "electron_density_of_states_mass_mₑ": 0.34, "effective_density_of_conduction_states_at_300_K_per_cm3": 4.9e+18, "conduction_bottom_at": "A", "distance_to_the_next_conduction_band_eV": 0.54, "hole_mass_mₑ": 2.4, "hole_masses_by_direction_mₑ": {"in the ab plane": 2.2, "along c": 2.7}, "hole_density_of_states_mass_mₑ": 9.4, "effective_density_of_valence_states_at_300_K_per_cm3": 7.2e+20, "valence_top_at": "near k = (0.17, 0.17, 0)", "distance_to_the_next_valence_band_eV": 0.0}, "ground_state": {"method": "r²SCAN", "program": "dft", "energy_above_hull_meV_per_atom": 41, "magnetic_order": "none"}, "run_times": {"this_property": ["r²SCAN single point with band energies, 4 runs (8 atoms, 72 k-points): from 10 s (bands at 3 k-points) to 21 s (bands at 153 k-points) on 4 vCPUs (Intel Xeon), summing to 61 s.", "r²SCAN single point with band energies, 3 runs (8 atoms, 72 k-points): from 10 s (bands at 236 k-points) to 21 s (bands at 320 k-points) on 16 vCPUs (Intel Xeon), summing to 42 s.", "BoltzTraP2, band interpolation and Boltzmann transport (8 atoms, 6 bands, 418 irreducible k-points): 59 s on 4 vCPUs (AMD EPYC).", "Together these used 19 vCPU-minutes."]}}